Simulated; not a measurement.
{"formula": "LiPd2O4", "space_group": "Imma", "property": "band gap", "method": {"name": "HSE06, without phonons or spin–orbit coupling", "program": "dft", "known_error": "In our one test on a magnet of a 4d or 5d metal HSE06's gap was about 2 eV wider than the measured one, and in 44 magnetic insulators of 3d metals it missed by 0.7 eV on average."}, "notes": ["Whether the gap is direct is judged in the zone of the magnetic cell, which is twice as large as the crystal's primitive cell and folds its bands.", "The remaining notes are on the crystal's structure and ground state.", "r²SCAN can choose the wrong magnetic order, or give one to a crystal that really has none."], "structure": {"cell": {"a": 5.935, "b": 5.987, "c": 8.995}, "sites": [["Li", "4e", 0, 0.25, 0.6398], ["Pd", "4a", 0, 0, 0], ["Pd", "4c", 0.25, 0.25, 0.25], ["O", "8h", 0, 0.0228, 0.2224], ["O", "8i", 0.2255, 0.25, 0.9954]], "relaxed_in": "r²SCAN", "starting_structure": "a calculated one from the Alexandria database"}, "values": {"band_gap_eV": 2.06, "gap_type": "indirect", "least_direct_gap_eV": 2.24, "sizes_of_the_largest_moments_within_atomic_spheres_μB": {"Pd": 0.56, "O": 0.17}}, "ground_state": {"method": "r²SCAN", "program": "dft", "energy_above_hull_meV_per_atom": 37, "band_gap_eV": 0.65, "magnetic_order": "antiferromagnetic"}, "run_times": {"this_property": ["HSE06 single point with band energies (28 atoms, 24 k-points, bands at 6 k-points, spin-polarised): 2.2 min on 16 vCPUs (Intel Xeon)."]}}